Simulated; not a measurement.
{"material": "amorphous SiO₂/largely crystalline HfO₂ with an oxide layer of 75% Pr and 25% Zr", "family": "dipole layers between amorphous silica and largely crystalline hafnia", "design": {"dopant": "Zr", "codopant": "Pr", "share": 75}, "added_cations_1e14_per_cm2": {"Pr": 5.44, "Zr": 1.81}, "method": "Learned potentials made this structure. NEP89 quenched the two films, and PET-MAD relaxed them, and then, with every mass set to 25 u, melted the middle of the stack at 5000 K, held it at 3200 K for 4.5 ps, cooled it to 1400 K in 9 ps and then to 100 K, and relaxed it. r²SCAN in our DFT code at 500 eV (PAW, Γ point, dipole correction) then relaxed it for up to 12 steps, towards 0.12 eV/Å. Atoms tagged 0 stayed where the potentials put them, and those tagged 2 moved as one body. The undoped stacks' and crystalline oxides' values were calculated beforehand in our DFT code, with the same PAW files. A threshold shift is the vacuum step of a blank, which is the same stack with a layer of HfO₂, less this stack's. The learned potential is poor for open 4f shells, so it melted La in place of Pr, and only the DFT relaxation tells the two apart. There Pr is trivalent, with its 4f electrons held in the core, so their levels are left out of the gap.", "check_against_measurements": "This method missed its check: for six elements, differences between mean shifts were 0.32 V off, where 0.25 was allowed and predicting no change gives 0.44. That supports a large change's direction, and not its size. The other quantities are unchecked. No measured shift was compared for Pr. No measured shift was compared for Zr.", "limits": "There is no silicon channel, gate metal or fixed charge, and the layer was put at the interface by hand. The potentials have no explicit long-range electrostatics. PET-MAD's energies favour large dipoles more than r²SCAN's do, so it probably exaggerates differences between layers. The slab's free faces can set its gap. The melt's height is fixed by an assumed volume for each oxide, which the added thickness mostly repeats.", "note": "This is one small glass. Its step scatters from glass to glass by 0.6 to 1.2 V, depending on the layer, so only the mean of many is a prediction. A state's shares are as our DFT code divides it among the atoms, and another division would give other shares.", "caution": "Some of these results are doubtful; see the notes after them.", "zero_of_the_shifts": "The blank only adds HfO₂ to HfO₂, which should shift nothing, yet its vacuum step lies 0.26 ± 0.05 V from that of the stack with no layer, for an unknown cause. So the zero of these shifts is unsure by about that much, and those from the blank were mostly more negative than the measured ones.", "threshold_shift_of_all_cells_V": {"mean": -0.411, "standard_error": 0.062, "cells": 128, "mean_from_the_stack_with_no_layer": -0.146}, "r2SCAN": {"vacuum_step_hafnia_less_silica_eV": -0.522, "slab_gap_eV": 4.322, "highest_filled_state_shares": {"O": 0.95, "Si": 0.0, "Hf": 0.05, "Zr": 0.0, "Pr": 0.0}, "lowest_empty_state_shares": {"O": 0.42, "Si": 0.01, "Hf": 0.23, "Zr": 0.22, "Pr": 0.11}, "threshold_shift_V": -1.333, "largest_force_left_eV_per_angstrom": 0.929, "dopants": {"Pr": {"effective_coordination_number": 5.22, "oxygen_bond_angstrom": 2.397, "share_of_its_oxygens_on_Si": 0.44, "share_of_its_oxygens_on_Hf": 0.52}, "Zr": {"effective_coordination_number": 4.94, "oxygen_bond_angstrom": 2.051, "share_of_its_oxygens_on_Si": 0.4, "share_of_its_oxygens_on_Hf": 0.5}}, "Si_O_Si_bridges": 41, "oxygens_on_one_Si": 14, "O_O_bonds": 0}, "structure_from_the_learned_potentials": {"cell_angstrom": [10.5, 10.5, 29.0], "elements": "O O O O O O O O O O Si O O Si O Si O Si Si Si O O Si O Si Si O O O O O O O O O Si Si Si Si O O O O Si Si Si Si O O O O O O Si O Si Si Si O Si Si O O O Si O O O O O O O Hf O O Hf O O O Hf Hf O Hf O Hf Hf Hf Hf O Hf O O Hf O O O Hf Hf Hf O O O O O O O O O O O O Hf Hf O Hf Hf O O O Hf O O Hf O O O O O Hf O O O O O O Hf O O Hf O O O O Hf Zr O O Pr Zr O O Pr O Pr O O O Pr Pr O O O Pr O O", "tags": "000000101001100110010111001110000001011111110011010100101011101010111111111211222211112211212122112222211112221211221211111121212122122122112222111111111111111111111", "positions_angstrom": [[5.554, 1.892, 6.042], [6.562, 4.452, 5.534], [10.26, 9.547, 7.48], [0.335, 1.472, 8.598], [4.855, 10.169, 7.407], [3.696, 0.195, 5.066], [9.956, 8.169, 11.898], [0.95, 10.071, 5.153], [0.681, 4.627, 12.947], [6.982, 8.707, 7.508], [5.445, 3.518, 6.336], [5.178, 7.956, 16.448], [5.202, 3.276, 16.106], [2.313, 3.588, 5.97], [0.058, 5.784, 7.745], [4.309, 6.537, 9.456], [6.462, 2.064, 13.575], [0.138, 5.9, 6.131], [1.889, 1.726, 8.202], [5.679, 3.148, 12.644], [4.656, 7.613, 8.312], [4.229, 7.388, 10.86], [3.316, 10.443, 17.598], [7.942, 4.104, 9.76], [2.177, 0.62, 5.526], [10.296, 10.442, 8.808], [3.293, 0.554, 12.067], [0.691, 9.674, 9.93], [9.032, 3.141, 12.006], [8.821, 9.131, 5.449], [3.919, 3.954, 5.878], [5.776, 3.847, 7.926], [0.394, 7.495, 5.781], [2.238, 0.575, 7.134], [6.264, 9.827, 5.266], [5.044, 4.6, 15.127], [7.304, 8.705, 5.894], [0.688, 9.231, 11.48], [1.061, 5.837, 9.095], [1.937, 0.636, 18.094], [8.746, 0.024, 9.304], [5.661, 5.605, 9.547], [4.856, 2.488, 11.38], [1.634, 4.516, 11.664], [7.601, 5.665, 5.976], [6.919, 4.729, 8.73], [7.7, 9.663, 10.207], [4.624, 3.908, 13.667], [7.612, 5.646, 7.599], [2.713, 6.107, 9.017], [9.173, 5.46, 5.53], [7.656, 10.317, 11.665], [2.057, 3.175, 7.517], [10.387, 9.056, 5.937], [3.982, 7.785, 13.492], [5.102, 0.3, 5.922], [3.314, 1.877, 11.164], [5.566, 8.991, 8.272], [1.002, 4.586, 10.156], [3.234, 7.3, 12.153], [8.157, 4.293, 11.389], [7.103, 7.134, 5.439], [8.807, 5.84, 11.504], [1.957, 2.213, 5.104], [9.321, 7.186, 10.743], [1.336, 4.87, 5.62], [6.102, 9.582, 9.712], [8.152, 8.064, 10.089], [2.384, 3.082, 11.824], [0.165, 6.967, 9.864], [2.826, 1.702, 9.578], [6.678, 4.291, 12.066], [9.382, 5.105, 16.604], [8.206, 3.567, 16.525], [8.307, 4.42, 19.93], [1.273, 7.156, 22.402], [4.767, 6.937, 20.255], [3.873, 9.582, 18.873], [8.273, 5.791, 23.878], [10.023, 4.491, 23.506], [4.775, 1.907, 22.405], [4.775, 5.788, 23.874], [1.115, 2.596, 18.575], [8.095, 1.658, 20.206], [8.31, 8.019, 18.634], [6.429, 5.268, 19.812], [6.521, 9.74, 23.504], [6.526, 4.495, 23.505], [7.028, 1.182, 17.808], [6.51, 0.578, 19.734], [6.522, 8.268, 22.112], [10.388, 9.837, 15.372], [1.272, 1.906, 22.406], [6.618, 9.12, 19.268], [1.272, 8.596, 23.927], [8.271, 0.538, 23.881], [2.871, 5.839, 19.778], [10.065, 5.502, 19.834], [10.021, 9.742, 23.505], [3.024, 3.017, 22.12], [10.023, 3.018, 22.118], [8.27, 8.597, 23.924], [4.776, 3.348, 23.931], [1.169, 1.717, 20.312], [2.715, 3.265, 17.596], [4.447, 1.058, 17.219], [1.99, 8.37, 11.937], [4.77, 0.538, 23.876], [10.023, 8.267, 22.115], [3.023, 8.269, 22.115], [8.423, 6.977, 20.351], [8.272, 7.156, 22.399], [4.59, 2.912, 18.282], [10.095, 4.003, 18.287], [4.772, 7.156, 22.4], [3.024, 4.491, 23.507], [9.927, 1.568, 17.79], [1.274, 5.787, 23.875], [3.257, 6.871, 17.996], [8.313, 2.823, 18.429], [9.629, 6.52, 18.095], [2.647, 5.785, 11.989], [9.208, 10.432, 16.721], [9.673, 9.469, 18.664], [8.274, 3.348, 23.931], [7.987, 0.788, 15.339], [10.02, 5.739, 21.919], [6.964, 8.448, 13.745], [8.273, 1.905, 22.406], [4.915, 1.744, 19.979], [1.272, 3.345, 23.934], [3.016, 0.49, 21.92], [4.972, 0.158, 14.747], [3.023, 5.74, 21.92], [10.019, 0.489, 21.921], [5.031, 7.96, 18.511], [4.773, 8.596, 23.928], [6.52, 0.49, 21.92], [6.105, 1.397, 15.676], [1.417, 4.48, 19.776], [1.27, 0.537, 23.879], [6.525, 5.74, 21.917], [6.526, 3.018, 22.117], [3.022, 9.743, 23.505], [6.935, 7.524, 15.366], [0.522, 4.993, 15.61], [0.873, 1.753, 14.525], [2.025, 3.551, 14.735], [3.274, 7.345, 15.891], [6.232, 5.624, 15.049], [7.929, 8.761, 16.756], [1.024, 9.92, 19.99], [8.74, 6.506, 15.326], [10.447, 6.687, 13.875], [4.408, 4.497, 19.614], [1.661, 7.682, 14.844], [0.427, 10.455, 12.447], [9.156, 1.285, 13.307], [1.947, 10.219, 14.321], [3.655, 5.358, 15.527], [6.428, 3.704, 18.517], [1.218, 7.075, 20.26], [5.502, 9.861, 12.702], [6.654, 6.595, 18.32], [2.941, 9.42, 16.402]]}, "structure_after_r2SCAN": {"cell_angstrom": [10.5, 10.5, 29.0], "elements": "O O O O O O O O O O Si O O Si O Si O Si Si Si O O Si O Si Si O O O O O O O O O Si Si Si Si O O O O Si Si Si Si O O O O O O Si O Si Si Si O Si Si O O O Si O O O O O O O Hf O O Hf O O O Hf Hf O Hf O Hf Hf Hf Hf O Hf O O Hf O O O Hf Hf Hf O O O O O O O O O O O O Hf Hf O Hf Hf O O O Hf O O Hf O O O O O Hf O O O O O O Hf O O Hf O O O O Hf Zr O O Pr Zr O O Pr O Pr O O O Pr Pr O O O Pr O O", "tags": "000000101001100110010111001110000001011111110011010100101011101010111111111211222211112211212122112222211112221211221211111121212122122122112222111111111111111111111", "positions_angstrom": [[5.554, 1.892, 6.042], [6.562, 4.452, 5.534], [10.26, 9.547, 7.48], [0.335, 1.472, 8.598], [4.855, 10.169, 7.407], [3.696, 0.195, 5.066], [9.95, 8.072, 11.841], [0.95, 10.071, 5.153], [0.581, 4.726, 12.858], [6.982, 8.707, 7.508], [5.445, 3.518, 6.336], [4.447, 7.785, 16.251], [4.299, 2.966, 15.834], [2.313, 3.588, 5.97], [0.058, 5.784, 7.745], [4.316, 6.529, 9.466], [6.169, 1.961, 13.374], [0.138, 5.9, 6.131], [1.889, 1.726, 8.202], [5.536, 3.167, 12.499], [4.656, 7.613, 8.312], [4.236, 7.348, 10.892], [2.422, 10.172, 17.471], [7.937, 4.036, 9.722], [2.177, 0.62, 5.526], [10.296, 10.442, 8.808], [3.184, 0.514, 11.955], [0.687, 9.606, 9.878], [8.962, 3.057, 12.046], [8.821, 9.131, 5.449], [3.919, 3.954, 5.878], [5.776, 3.847, 7.926], [0.394, 7.495, 5.781], [2.238, 0.575, 7.134], [6.264, 9.827, 5.266], [4.473, 4.384, 15.026], [7.304, 8.705, 5.894], [0.689, 9.133, 11.425], [1.085, 5.786, 9.073], [0.988, 0.316, 17.883], [8.739, 0.021, 9.288], [5.689, 5.616, 9.543], [4.721, 2.513, 11.231], [1.546, 4.457, 11.617], [7.601, 5.665, 5.976], [6.919, 4.729, 8.73], [7.719, 9.624, 10.18], [4.488, 3.982, 13.433], [7.612, 5.646, 7.599], [2.729, 6.08, 8.989], [9.173, 5.46, 5.53], [7.677, 10.27, 11.639], [2.057, 3.175, 7.517], [10.387, 9.056, 5.937], [3.753, 7.402, 13.593], [5.102, 0.3, 5.922], [3.191, 1.871, 11.116], [5.566, 8.991, 8.272], [0.955, 4.511, 10.081], [3.157, 7.146, 12.118], [8.133, 4.193, 11.352], [7.103, 7.134, 5.439], [8.758, 5.785, 11.429], [1.957, 2.213, 5.104], [9.323, 7.122, 10.66], [1.336, 4.87, 5.62], [6.111, 9.58, 9.709], [8.175, 8.037, 10.017], [2.194, 2.982, 11.793], [0.196, 6.914, 9.847], [2.82, 1.677, 9.528], [6.635, 4.252, 11.996], [8.016, 4.797, 16.132], [7.108, 2.987, 16.146], [7.31, 4.084, 19.664], [0.238, 6.838, 22.07], [3.734, 6.636, 19.969], [2.994, 9.345, 18.765], [7.238, 5.472, 23.545], [8.988, 4.173, 23.174], [3.741, 1.589, 22.072], [3.741, 5.469, 23.542], [0.098, 2.325, 18.257], [7.051, 1.317, 19.898], [7.383, 7.755, 18.3], [5.416, 4.939, 19.52], [5.486, 9.422, 23.172], [5.491, 4.176, 23.172], [6.058, 0.859, 17.532], [5.436, 0.26, 19.428], [5.487, 7.949, 21.78], [9.872, 9.7, 15.03], [0.237, 1.587, 22.074], [5.716, 8.836, 18.947], [0.237, 8.278, 23.595], [7.236, 0.22, 23.549], [1.868, 5.572, 19.427], [9.015, 5.192, 19.449], [8.986, 9.423, 23.172], [1.989, 2.698, 21.788], [8.988, 2.699, 21.786], [7.235, 8.278, 23.592], [3.742, 3.029, 23.599], [0.117, 1.467, 19.992], [1.698, 3.03, 17.237], [3.463, 0.815, 17.036], [2.04, 8.34, 11.855], [3.735, 0.22, 23.544], [8.988, 7.949, 21.782], [1.988, 7.95, 21.782], [7.488, 6.697, 20.013], [7.238, 6.837, 22.067], [3.605, 2.646, 17.968], [9.008, 3.695, 17.873], [3.737, 6.837, 22.068], [1.989, 4.173, 23.174], [8.976, 1.231, 17.523], [0.239, 5.468, 23.543], [2.376, 6.59, 17.674], [7.339, 2.47, 18.182], [8.461, 6.123, 17.67], [2.643, 5.655, 11.769], [8.621, 10.034, 16.397], [8.901, 9.046, 18.339], [7.239, 3.03, 23.599], [7.444, 0.461, 15.056], [8.986, 5.42, 21.587], [6.417, 8.316, 13.329], [7.238, 1.586, 22.074], [3.895, 1.496, 19.699], [0.238, 3.027, 23.602], [1.981, 0.171, 21.588], [4.502, 0.062, 14.539], [1.988, 5.422, 21.588], [8.984, 0.171, 21.589], [4.112, 7.679, 18.264], [3.738, 8.277, 23.596], [5.485, 0.171, 21.588], [5.675, 1.297, 15.512], [0.387, 4.213, 19.353], [0.235, 0.218, 23.546], [5.49, 5.421, 21.585], [5.491, 2.7, 21.785], [1.987, 9.424, 23.173], [6.104, 7.455, 14.972], [-0.748, 4.604, 15.272], [0.542, 1.579, 14.476], [1.231, 3.563, 14.913], [2.618, 7.142, 15.594], [5.743, 5.303, 15.471], [7.15, 8.525, 16.404], [0.134, 9.618, 19.757], [7.878, 6.422, 14.919], [9.786, 6.524, 13.754], [3.399, 4.213, 19.292], [1.122, 7.548, 14.446], [0.356, 10.38, 12.334], [8.995, 1.036, 13.289], [1.814, 10.231, 14.169], [3.045, 5.14, 15.258], [5.464, 3.398, 18.209], [0.218, 6.789, 19.916], [5.398, 10.136, 12.469], [5.667, 6.307, 18.124], [2.185, 9.131, 16.261]]}, "notes_on_the_results": {"known_limit": "Where our DFT code holds a lanthanide's 4f shell in the core, it uses pslibrary's PAW files with an added f projector. That projector was set by agreement with VASP, so a repeat in VASP isn't wholly independent. "}, "run_times": ["melt and quench of 2 cells with the learned potential PET-MAD, 64 runs (165 atoms): 2,134 to 5,197 s each on 4 vCPUs (AMD EPYC, Intel Xeon).", "r²SCAN relaxation in our DFT code, 128 runs (165 atoms): 143 to 984 s each on 16 vCPUs (AMD EPYC, Intel Xeon).", "HSE06 single point in our DFT code, 4 runs (165 atoms): 661 to 1,002 s each on 16 vCPUs (AMD EPYC, Intel Xeon)."]}